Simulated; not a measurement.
{"formula": "Ag(HF2)2F2", "space_group": "C2/m", "property": "effective masses", "method": {"name": "r²SCAN+rVV10 without spin–orbit coupling or phonons, as the bare bands' conductivity masses, averaged over each edge's carriers at 300 K", "program": "The DFT code and BoltzTraP2 26.3.1"}, "notes": ["A carrier's mass is the harmonic mean over directions.", "The distance to the next band is the least at one k-point, among the states within 0.1 eV of the edge.", "The masses are averaged over magnetic domains.", "The moments are held in their order, which a real crystal may have lost at 300 K. Another order, even of nearly the same energy, can halve or double a heavy mass.", "Values are capped at 50 mₑ. A heavier mass is only rough, and the interpolation's noise can make it far too light.", "The remaining notes are on the crystal's structure and ground state.", "Without a U, the gap in r²SCAN+rVV10 of a compound with moments on an open d shell can be several times too narrow.", "r²SCAN+rVV10 can choose the wrong magnetic order, or give one to a crystal that really has none."], "caution": "Some of these results are doubtful; see the notes after them.", "values": {"electron_mass_mₑ": "over 50", "electron_masses_by_direction_mₑ": {"along b": "over 50", "at 10° from the normal to the bc plane": "over 50", "at 10° from c": "over 50"}, "electron_mass_within_layers_mₑ": "over 50", "electron_density_of_states_mass_mₑ": 33, "effective_density_of_conduction_states_at_300_K_per_cm3": 4.7e+21, "distance_to_the_next_conduction_band_of_its_spin_eV": 0.33, "hole_mass_mₑ": 5.0, "hole_masses_by_direction_mₑ": {"along b": 3.1, "along a": 3.7, "normal to the ab plane": "over 50"}, "hole_mass_within_layers_mₑ": 5.2, "hole_density_of_states_mass_mₑ": 7.4, "effective_density_of_valence_states_at_300_K_per_cm3": 5.1e+20, "distance_to_the_next_valence_band_of_its_spin_eV": 0.03}, "structure": {"cell": {"a": 8.345, "b": 5.79, "c": 4.743, "beta": 117.66}, "sites": [["Ag", "2a", 0, 0, 0], ["H", "4f", 0.25, 0.25, 0.5], ["F", "4i", 0.2219, 0, 0.9878], ["F", "8j", 0.0979, 0.2504, 0.339]], "relaxed_in": "r²SCAN+rVV10", "starting_structure": "a calculated one from the Alexandria database"}, "ground_state": {"method": "r²SCAN+rVV10", "program": "dft", "energy_above_hull_meV_per_atom": 56, "magnetic_order": "antiferromagnetic"}, "notes_on_the_results": {"notes": ["Electrons: 100 mₑ along b, 120 at 10° from the normal to the bc plane and 290 at 10° from c, with a harmonic mean of 140. Within the layers the mass runs from 100 mₑ along b to 180 at 25° from the normal to the ab plane, with a harmonic mean of 130. Their density-of-states mass, with all bands and valleys, is 32.9 mₑ. At the edge's own wavevector, the next band of its spin lies 0.41 eV higher. Among the states within 0.1 eV of the edge, that vertical distance falls to about 0.33 eV.", "Holes: 3.08 mₑ along b, 3.73 along a and 80 normal to the ab plane, with a harmonic mean of 4.96. Within the layers the mass runs from 3.08 mₑ along b to 17.2 at 25° from the normal to the ab plane, with a harmonic mean of 5.22. Their density-of-states mass, with all bands and valleys, is 7.41 mₑ. At the edge's own wavevector, the next band of its spin lies 0.14 eV lower. Among the states within 0.1 eV of the edge, that vertical distance falls to about 0.03 eV.", "The gap of these bands, 1.04 eV, is well under HSE06's, 2.63, so their edges may be other states than the real ones, or have other shapes.", "The magnetic cell is twice as large as the crystal's primitive cell. That folds the bands, so the next band can be the same one, brought from another wavevector.", "The remaining notes are on the crystal's structure and ground state.", "The crystal's relaxation began in space group C2/c with 18 atoms in the primitive cell, and ended within 0.03 Å of the higher symmetry of space group C2/m.", "In its magnetic order, a distortion strains the crystal by up to 0.3% and shifts atoms by up to 0.01 Å, which is averaged out in the structure that is given."], "on_the_method": {"known_error": "We have no test on magnets or on bands as narrow as its electrons' and holes', whose masses depend strongly on the functional, and whose real carriers often hop as small polarons."}}, "run_times": {"this_property": ["r²SCAN+rVV10 single point with band energies, 6 runs (18 atoms, 200 k-points, spin-polarised): from 8 s (bands at 1 k-point) to 19 s (bands at 320 k-points) on 16 vCPUs (AMD EPYC), summing to 80 s.", "BoltzTraP2, band interpolation and Boltzmann transport (18 atoms, 14 bands, 424 irreducible k-points): 18 s on 4 vCPUs (AMD EPYC).", "Together these used 23 vCPU-minutes."]}}